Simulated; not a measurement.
{"subject": "Diffusion of one Mo adatom on Rh(111) with a quarter monolayer of O", "series": ["Adatoms on Rh(111) with a quarter monolayer of O, in which the adatom changes", "Mo adatoms on Rh(111), with a quarter monolayer of an adsorbate, in which the adsorbate changes"], "substrate": "The cell has Rh₆₄O₄ and one adatom, in 10.69 × 10.69 Å at 60°, and is 23.3 Å high. It was cut from the fcc crystal (a = 3.780 Å in PBEsol), with close-packed rows along x, and its lowest 32 atoms are held. The added element's arrangement is a chosen model, p(2×2) and begun in the fcc hollows, and wasn't compared with others, such as mixed, clustered or misfitted ones. The clean slab was relaxed in each semilocal method, also from one random shake, which found nothing lower by over 0.02 eV. No other reconstruction was tried, whatever the real face does.", "method": {"PBEsol": "Plane-wave PAW in the DFT code, with a cutoff of 510 eV (the middle of a smooth one), 3 × 3 k-points centred on Γ, Gaussian smearing of 0.15 eV extrapolated to zero, and a dipole correction. Sites and saddles were run without spin, unless a test of each found a lower magnetic state. Each site and saddle is converged to 0.03 eV/Å on DFT's own forces, and each saddle's DFT curvature along its path is negative or nearly zero, unless a doubt says otherwise. Forces had an SCF tolerance of 1e-6 eV an atom, which is looser than the default. Each energy had the default, and the program's search for lower electronic states. In a magnetic slab that search keeps the order of the slab's moments.", "r²SCAN+rVV10": "Converged in the same way at its own lattice constant (+0.2%), with a cutoff of 570 eV. Its points began at PBEsol's, and it had no search of its own for other sites or paths.", "RPBE": "Converged in the same way at its own lattice constant (+1.9%), with a cutoff of 510 eV. PBEsol's points didn't give its barriers, so it had a search of its own, from those paths.", "search": "The learned potential PET-MAD-S v1.6.0 and then PET-OMAD-S v1.0.0, corrected to this case's 17 PBEsol points, proposed the structures. From 9 unlike places it found 2 sites and traced 3 paths between sites. Exchange with the surface's atoms isn't covered. Every energy here is DFT's, but which sites a saddle joins, and the stability of each point in other directions, rest on that corrected potential.", "left_out": "The energies have no zero-point or thermal part, and no spin–orbit coupling. The cell is neutral, and the surface has no defects but those named."}, "known_errors": ["No measurement on a strained, capped, alloyed or partly covered metal was compared. Against 87 measured barriers on flat faces, mostly of metals, r²SCAN+rVV10's median error is 26% (0.08 eV), more often too high than too low, which misses our mark of 20%. Between cases that share an adatom or a substrate and differ by over 0.1 eV, it has the right order in 169 of 186 pairs, with a mean error of 47% of the mean difference. The measurements have errors too, and those of different laboratories sometimes differ severalfold. On the 67 that all three have, the median errors are 25% in r²SCAN+rVV10, 26% in PBEsol and 19% in RPBE.", "Against 26 measured adsorption energies of metal atoms, nearly all on metals, r²SCAN+rVV10's median error is 26% (0.53 eV; always guessing the measured median gives 15%), and it binds too strongly in 21. That misses our mark of 10%.", "A harder search from other starts, begun on another potential, was made for 24 random cases of this sort. It changed none of 31 barriers by over 0.03 eV, and 2 more had a value in only one of the searches. Rearranged structures are only met by chance, and it met one over 0.1 eV below the usual search's lowest in 1 of those cases. In one its lowest site was 1.6 eV (20%) higher.", "In 15 random cases on flat metals, two more layers with a finer k-mesh and more vacuum changed barriers by a mean of 0.01 eV (2% of their mean size) and at most 0.03 eV, and adsorption energies by a mean of 0.04 eV (1% or less of their mean size) and at most 0.14 eV. In 1 case the larger cell gave no barrier. In one more the two cells' lowest sites were unlike structures, 2.8 eV apart.", "In 11 random cases on flat metals, a wider cell changed barriers by a mean of 0.01 eV (3% of their mean size) and at most 0.07 eV, and adsorption energies by a mean of 0.04 eV (1% of their mean size) and at most 0.11 eV. In one more the two cells' lowest sites were unlike structures, 1.1 eV apart."], "meanings": "An adsorption energy is from the clean slab and the free atom, and is negative where the atom binds. A barrier for hopping is the highest saddle on the lowest route that was found from the adatom's lowest site to a copy of it, less that site's energy. A structure counts as rearranged, and not as a site, if an atom of the slab has left its place, or if the adatom lies over 2 Å below where it would touch the slab from above (by covalent radii). The capping O isn't counted in that height, so a site may lie between the caps or under them. At a site the O may have moved to the next hollow, but not off the slab.", "doubts": ["Some of these results are doubtful; see the notes after them."], "energies_eV": {"adsorption energy": {"PBEsol": -6.442, "r²SCAN+rVV10": -5.406}, "adsorption energy in the rearranged structure": {"PBEsol": -7.918}}, "not_found": ["PBEsol has no barrier for hopping in the easiest direction, as the paths that were tried lead down into a rearranged structure.", "The barrier for hopping in the easiest direction isn't given in RPBE, as RPBE's lowest route runs below the site from which it starts, by a DFT point on its path, so the atom may be trapped on the way. That route's top lies 0.26 eV above the site.", "The barrier for hopping in any other direction isn't given in RPBE, as RPBE's lowest route runs below the site from which it starts, by a DFT point on its path, so the atom may be trapped on the way. That route's top lies 0.26 eV above the site.", "The adsorption energy isn't given in RPBE. Near PBEsol's site it converged to -5.91 eV, in a structure that its search didn't count as a site, and the lowest one that it did count has -3.27 eV."], "agreement_between_methods": ["The adsorption energy spans 1.036 eV among these 2 methods, or 17% of their mean size.", "They agree on the sign of each energy that more than one of them gives."], "sites_and_saddles_in_PBEsol": {"lowest site": {"nearest_neighbours_A": "1 O at 1.76, 1 Rh at 2.28, 1 Rh at 2.31, 1 Rh at 2.57", "height_over_the_clean_slab's_outermost_atom_A": 0.51, "most_displaced_atom_of_the_slab": "O, by 1.75 Å, with its neighbours 1 Mo at 1.76 Å", "adatom's_Bader_charge_e": 1.24, "adatom's_Hirshfeld_moment_muB": 0.0, "change_in_the_work_function_eV": -0.65, "atoms_around_the_adatom_A": "Mo 0.00 0.00 0.00; O 0.01 -1.69 0.47; Rh 1.43 0.47 -1.72; Rh -1.45 0.50 -1.73; Rh 0.03 -1.96 -1.67; Rh 0.00 2.75 -1.66; Rh 2.72 -1.91 -1.72; Rh -2.69 -1.90 -1.80; O 1.38 3.55 -0.46; Rh 0.02 -0.33 -3.91; Rh -2.66 2.76 -1.70"}, "other site 1": {"energy_over_the_lowest_site_eV": 1.992, "place": "an hcp hollow (above an atom of the second layer)", "nearest_neighbours_A": "3 Rh at 2.27", "height_over_the_clean_slab's_outermost_atom_A": 0.4, "most_displaced_atom_of_the_slab": "O, by 0.24 Å", "adatom's_Bader_charge_e": 0.81, "adatom's_Hirshfeld_moment_muB": 0.0, "change_in_the_work_function_eV": -1.0, "atoms_around_the_adatom_A": "Mo 0.00 0.00 0.00; Rh 0.00 -1.69 -1.52; Rh -1.46 0.84 -1.52; Rh 1.46 0.84 -1.52; O 2.86 1.65 -0.31; O -2.87 1.65 -0.31; O 0.00 -3.31 -0.31; Rh 0.00 3.10 -1.65; Rh 2.68 -1.55 -1.65; Rh -2.68 -1.55 -1.65; Rh 0.00 0.00 -3.68"}, "rearranged structure": {"energy_over_the_lowest_site_eV": -1.476, "nearest_neighbours_A": "1 O at 1.69, 1 O at 1.79, 1 Rh at 2.42, 1 Rh at 2.44", "height_over_the_clean_slab's_outermost_atom_A": 0.73, "most_displaced_atom_of_the_slab": "O, by 3.57 Å, with its neighbours 1 Mo at 1.69 Å", "adatom's_Bader_charge_e": 1.79, "adatom's_Hirshfeld_moment_muB": 0.0, "change_in_the_work_function_eV": 0.32, "atoms_around_the_adatom_A": "Mo 0.00 0.00 0.00; O -0.80 -0.47 1.42; O 1.55 0.89 0.12; Rh 0.32 -1.42 -1.94; Rh -1.05 1.01 -1.96; Rh 1.77 0.99 -1.93; Rh -2.32 -1.35 -1.99; Rh 3.06 -1.35 -1.93; Rh 0.36 3.30 -2.01; Rh 0.37 0.19 -4.13"}}, "in_the_other_searches": {"RPBE": {"lowest site": {"place": "an hcp hollow (above an atom of the second layer)", "nearest_neighbours_A": "3 Rh at 2.29", "size_of_the_adatom's_moment_muB": 0.0}, "saddle of the easiest hop": {"place": "a bridge", "nearest_neighbours_A": "2 Rh at 2.27, 1 Rh at 2.61, 1 Rh at 2.66", "size_of_the_adatom's_moment_muB": 0.0}}}, "clean_surface": {"work_function_eV": {"PBEsol": 5.74, "r²SCAN+rVV10": 5.75, "RPBE": 5.51}, "top_layer's_d_band_centre_from_the_Fermi_level_eV": {"PBEsol": {"Rh": -1.96}}, "largest_Hirshfeld_moment_of_an_atom_muB": {"PBEsol": 0.0, "r²SCAN+rVV10": 0.57, "RPBE": 0.0}}, "free_atom": {"moment_muB": {"PBEsol": 6.0, "r²SCAN+rVV10": 6.0, "RPBE": 6.0}}, "notes_on_the_results": {"doubts": ["RPBE converged on a lower minimum than the one given, which the search's last paths don't include, so it may have missed a lower site.", "The search met a structure in which the atom has gone beneath the surface, or displaced or reacted with its atoms, and which is 1.48 eV lower in PBEsol and 3.86 eV lower in RPBE. So any barriers are those of a metastable adatom, and the barrier to that structure, which wasn't calculated, may be lower.", "In RPBE a path between sites that is lower than the hop leads down into a rearranged structure, on the corrected potential. It wasn't counted as a hop, so the atom may well sink or react before it hops, and no rates are given.", "The clean slab is magnetic in r²SCAN+rVV10 (up to 0.57 μB on an atom), but not in PBEsol and RPBE. That magnetism may be an error of the functional, which its values then carry."]}, "run_times": ["r²SCAN+rVV10 relaxation of a bulk metal in the DFT code (1 atoms): 9 s on 8 vCPUs (AMD EPYC).", "r²SCAN+rVV10 relaxation of a clean slab (68 atoms): 1,748 s on 16 vCPUs (AMD EPYC).", "PBEsol relaxation of a bulk metal in the DFT code (1 atoms): 8 s on 8 vCPUs (AMD EPYC).", "PBEsol relaxation of a clean slab, 2 runs (68 atoms): 81 to 384 s each on 16 vCPUs (AMD EPYC, Intel Xeon).", "search for sites and paths on the learned potential PET-MAD-S v1.6.0 (69 atoms): 254 s on 8 vCPUs (Intel Xeon).", "PBEsol single points that steer the search in the DFT code, 2 runs (69 atoms): 236 to 325 s each on 16 vCPUs (AMD EPYC 9755, Intel Xeon).", "search for sites and paths on the learned potential PET-OMAD-S v1.0.0, corrected to the DFT points so far, 6 runs (69 atoms): 144 to 550 s each on 8 vCPUs (AMD EPYC, Intel Xeon).", "PBEsol points that settle a minimum, and its search for lower states, in the DFT code, 3 runs (69 atoms): 290 to 604 s each on 16 vCPUs (AMD EPYC, Intel Xeon).", "PBEsol points that settle a saddle, and its search for lower states, in the DFT code (69 atoms): 188 s on 16 vCPUs (AMD EPYC).", "PBEsol single point of a clean slab, with the search for lower states, in the DFT code (68 atoms): 627 s on 16 vCPUs (Intel Xeon).", "PBEsol states of a free atom in the DFT code (1 atoms): 13 s on 8 vCPUs (AMD EPYC).", "r²SCAN+rVV10 single point of a clean slab, with the search for lower states, in the DFT code (68 atoms): 1,081 s on 16 vCPUs (AMD EPYC).", "r²SCAN+rVV10 states of a free atom in the DFT code (1 atoms): 34 s on 8 vCPUs (AMD EPYC).", "r²SCAN+rVV10 points that settle a minimum, and its search for lower states, in the DFT code (69 atoms): 1,737 s on 16 vCPUs (Intel Xeon).", "RPBE relaxation of a bulk metal in the DFT code (1 atoms): 8 s on 8 vCPUs (AMD EPYC).", "RPBE relaxation of a clean slab, 2 runs (68 atoms): 57 to 331 s each on 16 vCPUs (AMD EPYC).", "RPBE single point of a clean slab, with the search for lower states, in the DFT code (68 atoms): 324 s on 16 vCPUs (AMD EPYC).", "RPBE states of a free atom in the DFT code (1 atoms): 12 s on 8 vCPUs (AMD EPYC).", "RPBE points that settle a minimum, and its search for lower states, in the DFT code, 3 runs (69 atoms): 596 to 971 s each on 16 vCPUs (AMD EPYC, Intel Xeon, Intel Xeon 6975P-C).", "RPBE single points that steer the search in the DFT code, 2 runs (69 atoms): 95 to 97 s each on 16 vCPUs (AMD EPYC, Intel Xeon).", "RPBE points that settle a saddle, and its search for lower states, in the DFT code (69 atoms): 617 s on 16 vCPUs (Intel Xeon)."]}